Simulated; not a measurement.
{"formula": "Cs2Se", "space_group": "Fdd2", "property": "relaxed structure and formation energy", "method": {"name": "r²SCAN+rVV10", "program": "dft"}, "notes": ["The hull is built from a list of measured and predicted phases of these elements, in the same method. Most of those were relaxed by a learned potential and then loosely by DFT, which in a few left the potential's cell as it was.", "The formation energy is relative to bcc Cs and trigonal Se.", "A real form can lie above another if it is made at high pressure or temperature. DFT can also misrank two forms, as r²SCAN puts rutile above anatase, and hcp Co above bcc.", "The gap in r²SCAN+rVV10 is typically 20 to 30% too narrow, by our tests."], "structure": {"cell": {"a": 10.823, "b": 18.83, "c": 5.422}, "sites": [["Cs", "16b", 0.0689, 0.1847, 0], ["Se", "8a", 0, 0, 0.2374]], "relaxed_in": "r²SCAN+rVV10", "before_relaxation": {"source": "a calculated one from the Materials Project", "space_group": "Fdd2", "cell": {"a": 10.429, "b": 21.269, "c": 5.588}, "sites": [["Cs", "16b", 0.0771, 0.1868, 0], ["Se", "8a", 0, 0, 0.233]]}}, "values": {"formation_energy_eV_per_atom": -1.241, "energy_above_hull_meV_per_atom": 78, "cohesive_energy_eV_per_atom": 2.66, "band_gap_eV": 2.31, "gap_is_direct": false, "least_direct_gap_eV": 2.56, "density_g_per_cm3": 4.14, "volume_Å3_per_atom": 46.04, "magnetic_order": "none", "dimensions_of_bonding": 3, "is_polar": true, "nearest_neighbours_Å": {"Cs–Se": 3.51}, "neighbours": {"Cs": "4 Se at 3.51 to 3.78 Å and 2 Cs at 3.77 Å [CsSe₄, with angles of 97 to 133°]", "Se": "8 Cs at 3.51 to 3.78 Å"}, "lowest_mixture_of_other_formulas": [{"formula": "Cs5Se3", "space_group": "I4/m", "share_of_atoms": 0.762, "formation_energy_eV_per_atom": -1.282, "structure_is_by_analogy": true}, {"formula": "Cs4Se", "space_group": "Fdd2", "share_of_atoms": 0.238, "formation_energy_eV_per_atom": -0.696, "structure_is_from": "Alexandria"}], "energy_above_that_mixture_meV_per_atom": -99}, "measured": ["Measured on Cs2Se (phase not stated): cohesive energy 2.85 eV per atom (heats of formation).", "Measured on Cs2Se (phase not stated): density 4.39 g/cm³ (pycnometric)."], "notes_on_the_results": {"notes": ["DFT reaches this structure both by itself and after a learned potential has taken the relaxation's first steps. No distortion of lower symmetry was looked for, except any that an order of spins or orbitals brings, so the crystal may be unstable against one.", "The crystal lies 78 meV per atom above another structure of this formula, one from the Materials Project in space group Pnma. That structure has a formation energy of −1.319 eV per atom and 42.9 Å³ per atom, and is listed with 12 atoms in its primitive cell. On its own mesh of k-points, that structure's gap is 2.5 eV in r²SCAN+rVV10. The Materials Project or the COD lists a sample in that space group.", "The relaxed crystal is itself among the listed phases, one from the Materials Project, and the Materials Project or the COD lists a sample in its space group.", "No moments survive from a start with parallel spins.", "The band gap is indirect, from a point near k = (0.7, 1, 0.14) to Γ. The least direct gap lies at Γ. Here k is in the reciprocal axes of the conventional cell."], "on_the_method": {"known_error": "On compounds with a large volume per atom in our tests, it missed measured formation enthalpies by 0.06 eV per atom and volumes by 1.7% on average. Its competing phases and elements may have used any of our builds. Put on one zero, their energies agreed within 0.13 meV per atom in nine of ten, but about one magnetic run in fifty ended in another state."}}, "run_times": {"relaxation_and_ground_state": ["r²SCAN+rVV10 single point, 2 runs (6 atoms, 48 k-points, spin-polarised): 16 to 18 s each on 4 vCPUs (AMD EPYC).", "r²SCAN+rVV10 relaxation, 3 runs (6 atoms): from 10 s (24 k-points, 2 steps) to 22 s (48 k-points, 6 steps) on 4 vCPUs (AMD EPYC), summing to 46 s.", "r²SCAN+rVV10 relaxation (6 atoms, 160 k-points, 2 steps): 7 s on 16 vCPUs (AMD EPYC).", "r²SCAN+rVV10 single point with band energies, 3 runs (6 atoms, 48 k-points): from 10 s (bands at 10 k-points) to 18 s (bands at 60 k-points) on 4 vCPUs (AMD EPYC), summing to 40 s.", "Together these used 9.9 vCPU-minutes."]}}